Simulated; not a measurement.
{"formula": "Mg2Rh5AuB2", "space_group": "P4/mbm", "property": "electric field gradients and quadrupole couplings", "method": {"name": "r²SCAN", "program": "dft", "known_error": "These runs use's own PAW data, which differ from the ground state's."}, "notes": ["The gradients are for atoms at rest. Vzz is the tensor's principal value of largest size. A coupling is the size of eQVzz/h, for the isotope's tabulated quadrupole moment Q (Stone, IAEA, INDC(NDS)-0833, 2021). A site's number counts its element's sites in the structure's order.", "Spin–orbit coupling is left out, which can move the gradients at and beside Au. In our tests it moved some heavy elements' by next to nothing, and Bi's in Bi₂Se₃ by over half."], "caution": "Some of these results are doubtful; see the notes after them.", "values": {"sites": {"Mg": {"Vzz_1e21_V_per_m2": -0.34, "asymmetry": 0.19, "isotope": "25Mg", "quadrupole_coupling_size_MHz": 1.62, "highest_NQR_line_MHz": 0.481}, "Rh1": {"Vzz_1e21_V_per_m2": -5.36, "asymmetry": 0.21}, "Rh2": {"Vzz_1e21_V_per_m2": 2.69, "asymmetry": 0.23}, "Au": {"Vzz_1e21_V_per_m2": -5.86, "asymmetry": 0.0, "Vzz_axis": "along c (towards a neighbouring Au)", "isotope": "197Au", "quadrupole_coupling_size_MHz": 77.6, "highest_NQR_line_MHz": 38.8}, "B": {"Vzz_1e21_V_per_m2": 0.59, "asymmetry": 0.34, "isotope": "11B", "quadrupole_coupling_size_MHz": 0.575, "highest_NQR_line_MHz": 0.293}}}, "structure": {"cell": {"a": 9.566, "c": 2.93}, "sites": [["Mg", "4g", 0.1776, 0.6776, 0], ["Rh", "2c", 0, 0.5, 0.5], ["Rh", "8j", 0.0709, 0.2264, 0.5], ["Au", "2a", 0, 0, 0], ["B", "4g", 0.3759, 0.8759, 0]], "relaxed_in": "r²SCAN", "starting_structure": "a calculated one from the Alexandria database"}, "ground_state": {"method": "r²SCAN", "program": "dft", "energy_above_hull_meV_per_atom": 0, "magnetic_order": "none"}, "notes_on_the_results": {"notes": ["By Löwdin's projections in the DFT code, Au's d orbitals hold 9.63 electrons, and dxy + dx²−y² − (dxz + dyz)/2 − dz² is +0.02, with z along the axis of Vzz. These counts move charge from anions to cations, so they compare only between sites with like neighbours, and to about 0.03 electron. A positive imbalance makes Vzz more positive, but uneven p orbitals, which aren't counted, often outweigh it.", "The gradient at Au is less sure than the known error says. Those of linear gold(I) were 11 to 38% too small, and those of square-planar gold(III) up to 1.9 mm/s off, most of all where the measured one is near zero.", "At Mg, Rh1, Rh2 and B, a coarser mesh of k-points may change the gradient by up to a quarter, or by 0.04 × 10²¹ V/m² where it is small."]}, "run_times": {"this_property": ["r²SCAN single point with electric field gradients (20 atoms, 700 k-points): 52 s on 4 vCPUs (Intel Xeon).", "r²SCAN single point with electric field gradients on a coarser k-mesh as a check (20 atoms, 324 k-points): 58 s on 4 vCPUs (Intel Xeon).", "r²SCAN single point (20 atoms, 324 k-points): 22 s on 16 vCPUs (AMD EPYC).", "Together these used 13 vCPU-minutes."]}}